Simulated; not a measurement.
{"formula": "LiCrSi2O6", "space_group": "C2/c", "property": "electronic permittivity and Born charges", "method": {"name": "HSE06 perturbation theory, with the ions held, on the structure from r²SCAN+U (U = 1 eV on Cr), in its magnetic order", "program": "dft", "known_error": "In our tests of HSE06 on 15 magnetic insulators, beside four in which it gave no value or didn't finish, the electronic permittivity was typically 6% from the measured one, and no crystal's mean error was much over 10%, except in two compounds of Eu, whose values were 20 and 51% too high."}, "notes": ["The indices and the reflectance, at normal incidence, hold well below the gap and above the vibrations, and the polarisability is by Clausius and Mossotti's relation. A single permittivity is a mean over directions, and the single index and the reflectance follow from the mean electronic permittivity. The principal indices are listed lowest first, and the birefringence is their spread.", "Tensors have x along a and y in the plane of a and b, and a Born tensor is that of the atom at its site's listed position, with a row for each direction of the field. An element's sites are numbered in the structure's order.", "The structure's stability wasn't tested in HSE06.", "The remaining notes are on the crystal's structure and ground state.", "In our tests on oxides, the gap in r²SCAN with a U missed measured ones by 0.5 eV on average, and was about as often too wide as too narrow.", "r²SCAN+U can choose the wrong magnetic order, or give one to a crystal that really has none."], "caution": "The crystal's structure or ground state is in some doubt; see the notes after the results.", "structure": {"cell": {"a": 9.579, "b": 8.604, "c": 5.282, "beta": 110.29}, "sites": [["Li", "4e", 0, 0.242, 0.25], ["Cr", "4e", 0, 0.5914, 0.25], ["Si", "8f", 0.2008, 0.0916, 0.7365], ["O", "8f", 0.1161, 0.4143, 0.1477], ["O", "8f", 0.1305, 0.2614, 0.6694], ["O", "8f", 0.1425, -0.0022, 0.4515]], "relaxed_in": "r²SCAN+U (U = 1 eV on Cr)", "starting_structure": "a calculated one from the Materials Project"}, "values": {"electronic_permittivity": 3.11, "refractive_index": 1.76, "principal_refractive_indices": [1.756, 1.767, 1.767], "birefringence": 0.011, "reflectance_below_the_gap": 0.076, "electronic_polarisability_Å3_per_formula_unit": 10.1, "electronic_permittivity_tensor": [[3.11, 0, -0.02], [0, 3.12, 0], [-0.02, 0, 3.1]], "born_charges_e": [{"site": "Li", "mean": 1.14, "tensor": [[1.01, 0, 0], [0, 1.17, 0], [0.01, 0, 1.24]]}, {"site": "Cr", "mean": 3.17, "tensor": [[3.15, 0, -0.24], [0, 3.23, 0], [-0.27, 0, 3.12]]}, {"site": "Si", "mean": 3.53, "tensor": [[3.53, -0.6, 0.1], [-0.35, 3.55, -0.28], [0.12, -0.1, 3.52]]}, {"site": "O1", "mean": -1.91, "tensor": [[-2.17, 0.45, -0.29], [0.45, -1.5, -0.18], [-0.28, -0.15, -2.05]]}, {"site": "O2", "mean": -1.91, "tensor": [[-1.86, 1.01, 0.02], [0.89, -2.51, 0.08], [0.05, 0.03, -1.35]]}, {"site": "O3", "mean": -1.87, "tensor": [[-1.57, 0.31, 0.3], [0.27, -1.73, -0.68], [0.24, -0.72, -2.3]]}]}, "ground_state": {"method": "r²SCAN+U", "program": "dft", "energy_above_hull_meV_per_atom": 0, "magnetic_order": "antiferromagnetic", "kind_of_order_is_decided_in_this_method": false}, "notes_on_the_results": {"notes": ["The remaining notes are on the crystal's structure and ground state.", "The magnetic order is undecided, since the lowest states are too close to rank with confidence.", "The gap depends on the order: in r²SCAN+U and on the same k-points, another state, with a net moment of 3.0 μB per formula unit, has a gap that is 0.30 eV narrower."]}, "run_times": {"this_property": ["HSE06 single point (20 atoms, 12 k-points, spin-polarised): 37 s on 16 vCPUs (Intel Xeon).", "HSE06 DFPT permittivity and Born charges with their ground state (20 atoms, 12 k-points, further k-points of its own for the field's response, spin-polarised): 4.3 min on 16 vCPUs (Intel Xeon).", "Together these used 79 vCPU-minutes."]}}